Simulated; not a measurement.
{"formula": "Ru5AlGe4", "space_group": "P4/mmm", "property": "Mössbauer parameters", "of": {"nucleus": "99Ru"}, "method": {"name": "r²SCAN", "program": "our DFT code", "known_error": "In our tests its isomer shifts missed 11 measured ones by 0.06 mm/s on average, of a range of 1.9."}, "notes": ["The parameters are for atoms at rest. Velocities are for the γ ray of 89.4 keV. The coupling is eQVzz, for the excited level's tabulated quadrupole moment Q of +231 mb (Stone, IAEA, INDC(NDS)-0833, 2021). A site's number counts its element's sites in the structure's order.", "The isomer shift is against Ru metal, from the density at the nucleus by a straight line that is fitted to the measured shifts of 11 sites. Four of those are complex ions, which we calculated in salts of our own choice. We haven't compared this nucleus's calculated couplings with measured ones."], "structure": {"cell": {"a": 3.002, "c": 14.986}, "sites": [["Ru", "1a", 0, 0, 0], ["Ru", "2g", 0, 0, 0.1997], ["Ru", "2g", 0, 0, 0.3977], ["Al", "1d", 0.5, 0.5, 0.5], ["Ge", "2h", 0.5, 0.5, 0.1013], ["Ge", "2h", 0.5, 0.5, 0.3048]], "relaxed_in": "r²SCAN", "starting_structure": "a calculated one from the Alexandria database"}, "values": {"sites": {"Ru1": {"isomer_shift_mm_per_s": -0.64, "quadrupole_coupling_mm_per_s": -0.01, "Vzz_1e21_V_per_m2": -0.158, "asymmetry": 0, "Vzz_axis": "along c"}, "Ru2": {"isomer_shift_mm_per_s": -0.64, "quadrupole_coupling_mm_per_s": -0.08, "Vzz_1e21_V_per_m2": -1.0, "asymmetry": 0, "Vzz_axis": "along c"}, "Ru3": {"isomer_shift_mm_per_s": -0.53, "quadrupole_coupling_mm_per_s": 0.01, "Vzz_1e21_V_per_m2": 0.133, "asymmetry": 0, "Vzz_axis": "along c"}}, "mean_isomer_shift_mm_per_s": -0.6}, "ground_state": {"method": "r²SCAN", "program": "our DFT code", "energy_above_hull_meV_per_atom": 24, "magnetic_order": "none"}, "repeats": [{"of": "a Mössbauer calculation", "report": ["Mössbauer parameters of ⁹⁹Ru, by VASP in r²SCAN, for the crystal at rest and without moments. Every atom is held where it was in our DFT code's calculation of the quadrupole splitting.", "Ru1: quadrupole coupling eQVzz −0.02 mm/s, from Vzz = −0.22 along c and η = 0.", "Ru2: quadrupole coupling eQVzz −0.08 mm/s, from Vzz = −1.08 along c and η = 0.", "Ru3: quadrupole coupling eQVzz +0.02 mm/s, from Vzz = +0.32 along c and η = 0.", "Vzz is in 10²¹ V/m², and the coupling is for Q = +231 mb, which is the excited level's.", "By ABINIT in r²SCAN, with every atom held where it was in our DFT code's calculation, the isomer shift of ⁹⁹Ru is −0.64 mm/s at Ru1, −0.64 mm/s at Ru2 and −0.53 mm/s at Ru3, with a mean of −0.59. ABINIT freezes the core electrons, so it has a straight-line calibration of its own, which misses 11 measured sites by 0.06 mm/s on average.", "ABINIT's shift is for our DFT code's structure, and comes from a line of its own, fitted to nearly the same measured crystals. The number of sites follows from the structure, which the repeat holds, so it isn't checked."]}], "notes_on_the_results": {"notes": ["By Löwdin's projections, Ru1's d orbitals hold 7.55 electrons, and dxy + dx²−y² − (dxz + dyz)/2 − dz² is +0.01, with z along the axis of Vzz; Ru2's d orbitals hold 7.54 electrons, and dxy + dx²−y² − (dxz + dyz)/2 − dz² is 0.00, with z along the axis of Vzz; Ru3's d orbitals hold 7.61 electrons, and dxy + dx²−y² − (dxz + dyz)/2 − dz² is −0.03, with z along the axis of Vzz. These counts move charge from anions to cations, so they compare only between sites with like neighbours, and to about 0.03 electron. A positive imbalance makes Vzz more positive, but uneven p orbitals, which aren't counted, often outweigh it."]}, "run_times": {"this_property": ["Our DFT code, r²SCAN single point with electric field gradients (10 atoms, 2,888 k-points): 20 s on 16 vCPUs (Intel Xeon).", "Our DFT code, r²SCAN single point with electric field gradients (10 atoms, 1,350 k-points): 30 s on 4 vCPUs (AMD EPYC).", "Our DFT code, r²SCAN single point (10 atoms, 676 k-points): 23 s on 4 vCPUs (AMD EPYC).", "Together these used 8.9 vCPU-minutes."]}}